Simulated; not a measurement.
{"material": "amorphous Al₁O₁.₂₉N₀.₁₄ on monolayer WSe₂", "family": "amorphous insulators on monolayer channels", "design": {"channel": "WSe2", "host": "Al", "guest": null, "share": 0.5, "nitrogen": 0.1}, "what": "one periodic stack of amorphous Al₁O₁.₂₉N₀.₁₄ and monolayer WSe₂, with two interfaces", "formula": "Al61W12H8N9O82Se24", "method": "A stack is periodic, with one perfect trigonal prismatic sheet of 12 formula units between the two faces of a film of the insulator. The film was melted and quenched alone by the learned potential PET-MAD, with every mass set to 25 u, and four hydrogens on each face, which extra anions balance (two H₂O in an oxide). Restraints kept it within 21 Å, the anions apart, and each hydrogen on an anion near its face. That potential, with D3's dispersion, laid the sheet on the film and set the stack's height. Then r²SCAN+rVV10 relaxed its atoms for up to about eight steps at Γ, and r²SCAN at one other k-point lined up the sheet and the film's middle by the potentials at their atoms. The insulator's edges are medians over 6 cells of the glass alone, which PET-MAD quenched and r²SCAN relaxed. They are from PBE0 with 1/ε∞ of exact exchange, in one snapshot of PET-MAD's zero-point and 300 K vibrations. The sheet is cut from the 2H crystal, as r²SCAN+rVV10 relaxes that. Its edges are the free sheet's in HSE06, each moved as spin–orbit coupling moves r²SCAN's. The code is our DFT code, but for the crystal, the spin–orbit shifts and the glass's ε∞, which are VASP's.", "check_against_measurements": {"summary": "This method failed its check, against 20 barriers for holes by photoemission on MoS₂ and WS₂ of one or more layers. A change of insulator was 1.31 eV off (root mean square), where 0.5 was allowed and predicting no change gives 1.28. The values were 1.0 eV off, and the worst, one each of TiO₂ and ZnO, 2.5 eV. Three changes of channel on silica were 0.95 eV off, against 0.57. Six conduction edges by internal photoemission were from 0.4 eV too low to 1.4 eV too high. These figures are from before hydrogen was tethered to the anions in the melt. The channel's gap, which the barrier for electrons subtracts, is unchecked, as are the density, the permittivity and the bonds.", "properties": {}}, "caveats": ["The barriers rest on the dipoles of the film's faces, which the potential and the assumed amount of hydrogen set, and the standard errors leave that out. The potential feels no long-range field, and nothing keeps a film unpolarised. So a stack's barriers are for the film's middle, between faces whose own can differ by 2 eV. An insulator that is grown on a sheet may meet it quite differently, and its screening of the sheet's gap isn't included.", "A stack has a gap if r²SCAN gives it over 0.3 eV at its one k-point. The others are averaged in, and the mean is unsound if they are the majority.", "By our own rule, a cell is partly crystallised if its cations' strongest Bragg peak is over half a perfect crystal's. Glassy ones have 0.15 to 0.4 of it, and some lie between.", "The hybrid's gaps of these glasses can miss those of real films by about 2 eV either way. Silica's is 9.9 eV against a measured 8.9 (Afanas'ev and Stesmans, 2000).", "The quick quench leaves defects in some films, such as molecules of water, or silicon with under four anions."], "this_stack": {"electron_barrier_ev": 1.042, "hole_barrier_ev": 3.676, "r2scan_gap_at_one_k_point_ev": 1.983}, "mean_of_all_stacks": {"electron_barrier_ev": 1.203, "hole_barrier_ev": 3.514, "percent_with_a_gap": 100.0}, "partly_crystallised": false, "strongest_bragg_peak_of_the_cations": 0.198, "closest_pair_across_without_hydrogen": {"atoms": "Se–O", "angstrom": 3.03}, "hydrogens_on_no_anion": 0, "quench_ps": 14.4, "structure_from_learned_potential": {"lattice_angstrom": [[11.424, 0.0, 0.0], [-5.712, 9.894, 0.0], [0.0, 0.0, 25.955]], "sites_fractional": [["W", 0.1582, 0.6321, 0.0712], ["Se", 0.8233, 0.2991, 0.0064], ["Se", 0.8254, 0.2994, 0.1349], ["W", 0.3245, 0.9644, 0.0717], ["Se", 0.9914, 0.6326, 0.0072], ["Se", 0.9913, 0.6318, 0.1354], ["W", 0.1578, 0.1321, 0.0706], ["Se", 0.8243, 0.7977, 0.0088], ["Se", 0.8238, 0.7994, 0.1352], ["W", 0.3242, 0.4659, 0.0708], ["Se", 0.9907, 0.1317, 0.0061], ["Se", 0.9895, 0.1311, 0.1334], ["W", 0.4906, 0.7983, 0.0714], ["Se", 0.1579, 0.4661, 0.0064], ["Se", 0.1571, 0.465, 0.1345], ["W", 0.4914, 0.2995, 0.0714], ["Se", 0.1587, 0.9648, 0.0073], ["Se", 0.1583, 0.9666, 0.1356], ["W", 0.6564, 0.6308, 0.0716], ["Se", 0.325, 0.2989, 0.0068], ["Se", 0.3233, 0.299, 0.1348], ["W", 0.8225, 0.9652, 0.0707], ["Se", 0.4915, 0.6325, 0.0069], ["Se", 0.49, 0.6317, 0.1355], ["W", 0.6578, 0.1324, 0.0712], ["Se", 0.3246, 0.7982, 0.0077], ["Se", 0.3243, 0.7979, 0.1357], ["W", 0.824, 0.4656, 0.071], ["Se", 0.4905, 0.1317, 0.0079], ["Se", 0.4909, 0.1322, 0.1356], ["W", 0.9919, 0.7988, 0.0717], ["Se", 0.6572, 0.4651, 0.007], ["Se", 0.6578, 0.4654, 0.1357], ["W", 0.9906, 0.2993, 0.0701], ["Se", 0.6564, 0.9656, 0.0066], ["Se", 0.6573, 0.9657, 0.1353], ["Al", 0.7084, 0.6068, 0.4907], ["O", 0.9073, 0.49, 0.5166], ["Al", 0.416, 0.3194, 0.3004], ["O", 0.9422, 0.8422, 0.3697], ["Al", 0.412, 0.1527, 0.7029], ["Al", 0.5764, 0.4941, 0.3696], ["Al", 0.2083, 0.0625, 0.7965], ["N", 0.3536, 0.6463, 0.2674], ["O", 0.4716, 0.6682, 0.8524], ["Al", 0.9094, 0.6024, 0.5668], ["O", 0.1185, 0.2976, 0.3981], ["Al", 0.6037, 0.3833, 0.6301], ["O", 0.926, 0.0422, 0.7371], ["O", 0.5329, 0.4693, 0.5937], ["Al", 0.7441, 0.3697, 0.4828], ["Al", 0.3655, 0.8455, 0.6715], ["Al", 0.4764, 0.5535, 0.8113], ["O", 0.3024, 0.358, 0.4618], ["Al", 0.2809, 0.0059, 0.2822], ["O", 0.0287, 0.1213, 0.3216], ["O", 0.8979, 0.6225, 0.8116], ["O", 0.0884, 0.2885, 0.2364], ["Al", 0.5227, 0.6678, 0.432], ["O", 0.8241, 0.2117, 0.7806], ["N", 0.5473, 0.7572, 0.5823], ["N", 0.0574, 0.6893, 0.7135], ["Al", 0.4998, 0.5916, 0.5584], ["O", 0.8547, 0.3543, 0.8706], ["O", 0.6743, 0.8233, 0.413], ["O", 0.8975, 0.3107, 0.3469], ["N", 0.5926, 0.478, 0.2957], ["O", 0.647, 0.4375, 0.4917], ["Al", 0.7419, 0.206, 0.5636], ["O", 0.6999, 0.6037, 0.4121], ["O", 0.5405, 0.925, 0.6713], ["O", 0.3336, 0.037, 0.8261], ["O", 0.8089, 0.1846, 0.6732], ["Al", 0.2086, 0.3368, 0.5237], ["Al", 0.1284, 0.6192, 0.6656], ["O", 0.6375, 0.6151, 0.7827], ["Al", 0.3483, 0.7745, 0.4787], ["O", 0.3277, 0.4671, 0.5628], ["Al", 0.609, 0.8211, 0.6455], ["Al", 0.0704, 0.5412, 0.4887], ["O", 0.9006, 0.2236, 0.5563], ["Al", 0.9203, 0.0973, 0.5281], ["O", 0.1637, 0.7577, 0.8326], ["O", 0.7888, 0.6538, 0.5559], ["Al", 0.7261, 0.2746, 0.7509], ["Al", 0.8696, 0.3662, 0.6537], ["O", 0.4162, 0.3814, 0.8259], ["O", 0.0882, 0.9499, 0.8624], ["O", 0.3291, 0.9069, 0.2501], ["O", 0.857, 0.7832, 0.4752], ["N", 0.2886, 0.166, 0.271], ["O", 0.619, 0.0716, 0.8621], ["O", 0.3612, 0.6382, 0.4506], ["Al", 0.8707, 0.586, 0.6933], ["O", 0.7792, 0.9181, 0.6531], ["O", 0.6925, 0.5146, 0.8669], ["Al", 0.8064, 0.7811, 0.4119], ["Al", 0.9307, 0.8918, 0.7417], ["O", 0.7822, 0.3538, 0.4181], ["Al", 0.1661, 0.2067, 0.4379], ["O", 0.2026, 0.6892, 0.519], ["O", 0.608, 0.0469, 0.3915], ["O", 0.8445, 0.7335, 0.7096], ["O", 0.5521, 0.6747, 0.6884], ["O", 0.4355, 0.0966, 0.4388], ["Al", 0.6338, 0.1084, 0.6535], ["Al", 0.0704, 0.002, 0.3462], ["O", 0.3659, 0.0373, 0.3446], ["Al", 0.0132, 0.7422, 0.3299], ["N", 0.2169, 0.7828, 0.6286], ["O", 0.5153, 0.2403, 0.893], ["O", 0.658, 0.2007, 0.5051], ["O", 0.58, 0.174, 0.7092], ["O", 0.633, 0.0411, 0.5866], ["O", 0.9612, 0.9843, 0.5637], ["N", 0.8991, 0.0957, 0.8521], ["Al", 0.484, 0.0546, 0.4968], ["O", 0.095, 0.9095, 0.7583], ["Al", 0.272, 0.3135, 0.7741], ["Al", 0.6827, 0.9723, 0.4401], ["O", 0.3955, 0.808, 0.3493], ["O", 0.1899, 0.0955, 0.398], ["Al", 0.9751, 0.2121, 0.3626], ["Al", 0.0513, 0.7353, 0.7797], ["O", 0.3011, 0.6707, 0.6934], ["Al", 0.3452, 0.5488, 0.323], ["O", 0.4322, 0.261, 0.6491], ["Al", 0.3579, 0.3562, 0.6116], ["Al", 0.1698, 0.2313, 0.2751], ["O", 0.1434, 0.171, 0.8085], ["Al", 0.3765, 0.5709, 0.6995], ["O", 0.2943, 0.4175, 0.6637], ["O", 0.3043, 0.3849, 0.3034], ["O", 0.885, 0.5758, 0.3393], ["O", 0.1302, 0.4284, 0.4886], ["N", 0.706, 0.2974, 0.6148], ["O", 0.0392, 0.7755, 0.5518], ["O", 0.3454, 0.9391, 0.9117], ["O", 0.3275, 0.9703, 0.6986], ["Al", 0.2326, 0.4602, 0.4307], ["Al", 0.667, 0.6302, 0.7152], ["O", 0.5663, 0.6281, 0.4932], ["Al", 0.465, 0.0787, 0.8764], ["Al", 0.8749, 0.0747, 0.6776], ["O", 0.2275, 0.5363, 0.3696], ["Al", 0.2235, 0.6877, 0.3816], ["O", 0.4648, 0.3146, 0.3679], ["O", 0.8402, 0.4201, 0.7147], ["O", 0.4746, 0.5707, 0.3726], ["O", 0.1025, 0.9078, 0.3002], ["Al", 0.2125, 0.8214, 0.5615], ["O", 0.072, 0.1699, 0.4934], ["Al", 0.8077, 0.1891, 0.85], ["O", 0.9256, 0.5552, 0.6292], ["Al", 0.1184, 0.3333, 0.6787], ["O", 0.0343, 0.1752, 0.6477], ["Al", 0.549, 0.3564, 0.8463], ["Al", 0.9293, 0.9542, 0.8585], ["O", 0.0557, 0.5693, 0.4207], ["O", 0.3189, 0.1915, 0.7469], ["O", 0.682, 0.5044, 0.6812], ["Al", 0.982, 0.1695, 0.7877], ["Al", 0.9175, 0.8253, 0.5389], ["O", 0.1123, 0.3085, 0.7454], ["O", 0.0952, 0.9659, 0.6524], ["Al", 0.3676, 0.1485, 0.3918], ["O", 0.0546, 0.438, 0.6572], ["Al", 0.2151, 0.9101, 0.8714], ["Al", 0.0901, 0.08, 0.6111], ["O", 0.843, 0.1131, 0.4082], ["O", 0.2195, 0.2218, 0.5775], ["Al", 0.6098, 0.9063, 0.5434], ["O", 0.6641, 0.3402, 0.7997], ["O", 0.8083, 0.7887, 0.8887], ["O", 0.3624, 0.4988, 0.7597], ["Al", 0.4252, 0.9526, 0.3871], ["O", 0.1509, 0.7139, 0.3255], ["Al", 0.7745, 0.6769, 0.8318], ["O", 0.2826, 0.825, 0.4266], ["O", 0.7634, 0.98, 0.5026], ["O", 0.862, 0.843, 0.8028], ["N", 0.5221, 0.9132, 0.4836], ["Al", 0.1508, 0.8658, 0.6798], ["Al", 0.8043, 0.4559, 0.8418], ["Al", 0.9214, 0.4715, 0.3762], ["Al", 0.7557, 0.2016, 0.3893], ["O", 0.3453, 0.9678, 0.5371], ["Al", 0.3192, 0.777, 0.2865], ["H", 0.6751, 0.4694, 0.2874], ["H", 0.0066, 0.2276, 0.2186], ["H", 0.323, 0.5966, 0.2334], ["H", 0.5999, 0.5536, 0.2728], ["H", 0.6058, 0.9814, 0.8589], ["H", 0.2316, 0.7305, 0.8313], ["H", 0.4714, 0.6604, 0.8892], ["H", 0.7949, 0.7619, 0.9245]]}, "structure_after_r2scan": {"lattice_angstrom": [[11.424, 0.0, 0.0], [-5.712, 9.894, 0.0], [0.0, 0.0, 25.955]], "sites_fractional": [["W", 0.1796, 0.5952, 0.0705], ["Se", 0.845, 0.2612, 0.0068], ["Se", 0.8464, 0.2615, 0.1355], ["W", 0.3457, 0.9282, 0.0714], ["Se", 0.0116, 0.595, 0.0068], ["Se", 0.0135, 0.594, 0.1358], ["W", 0.1785, 0.0942, 0.0713], ["Se", 0.8456, 0.76, 0.0092], ["Se", 0.8449, 0.7607, 0.1361], ["W", 0.3452, 0.4277, 0.0704], ["Se", 0.0117, 0.0936, 0.0067], ["Se", 0.0121, 0.0945, 0.1353], ["W", 0.5119, 0.7612, 0.0712], ["Se", 0.1788, 0.428, 0.0059], ["Se", 0.1803, 0.4297, 0.1345], ["W", 0.5125, 0.2613, 0.0712], ["Se", 0.1781, 0.9271, 0.0075], ["Se", 0.1798, 0.9288, 0.1362], ["W", 0.6775, 0.5925, 0.0718], ["Se", 0.3455, 0.2601, 0.0064], ["Se", 0.3455, 0.2621, 0.1352], ["W", 0.8448, 0.9282, 0.0717], ["Se", 0.5129, 0.5949, 0.0067], ["Se", 0.5105, 0.5935, 0.1355], ["W", 0.6789, 0.0946, 0.0716], ["Se", 0.3464, 0.7627, 0.0065], ["Se", 0.3451, 0.7613, 0.1354], ["W", 0.8453, 0.428, 0.0713], ["Se", 0.5129, 0.0948, 0.0074], ["Se", 0.512, 0.0946, 0.136], ["W", 0.0132, 0.7611, 0.0722], ["Se", 0.6785, 0.4272, 0.0067], ["Se", 0.6785, 0.4269, 0.1361], ["W", 0.0128, 0.2616, 0.0708], ["Se", 0.6787, 0.9282, 0.0069], ["Se", 0.6779, 0.9275, 0.136], ["Al", 0.703, 0.6156, 0.4896], ["O", 0.9013, 0.4988, 0.5164], ["Al", 0.4086, 0.3267, 0.2987], ["O", 0.9377, 0.8505, 0.3696], ["Al", 0.4073, 0.1612, 0.7032], ["Al", 0.5726, 0.5028, 0.3677], ["Al", 0.2043, 0.0708, 0.7978], ["N", 0.3544, 0.656, 0.2676], ["O", 0.4705, 0.6751, 0.8537], ["Al", 0.9031, 0.611, 0.5669], ["O", 0.1118, 0.3055, 0.3977], ["Al", 0.599, 0.3918, 0.6308], ["O", 0.9221, 0.0517, 0.7374], ["O", 0.528, 0.4772, 0.5937], ["Al", 0.7387, 0.3782, 0.4821], ["Al", 0.3608, 0.8537, 0.6715], ["Al", 0.4732, 0.5606, 0.8121], ["O", 0.2965, 0.3669, 0.4613], ["Al", 0.2755, 0.0125, 0.2812], ["O", 0.0222, 0.1268, 0.3214], ["O", 0.8934, 0.6322, 0.8121], ["O", 0.0741, 0.2903, 0.2371], ["Al", 0.5167, 0.6734, 0.4313], ["O", 0.8205, 0.2215, 0.7812], ["N", 0.5444, 0.7666, 0.5821], ["N", 0.0529, 0.6982, 0.7136], ["Al", 0.4958, 0.6004, 0.5583], ["O", 0.851, 0.3638, 0.871], ["O", 0.6662, 0.8304, 0.4129], ["O", 0.8918, 0.3177, 0.3461], ["N", 0.5854, 0.4864, 0.2936], ["O", 0.6419, 0.4466, 0.4897], ["Al", 0.7363, 0.2151, 0.5636], ["O", 0.6936, 0.6136, 0.411], ["O", 0.5361, 0.9341, 0.6714], ["O", 0.3317, 0.0473, 0.8268], ["O", 0.8045, 0.1934, 0.6731], ["Al", 0.2034, 0.3466, 0.5232], ["Al", 0.1239, 0.6281, 0.666], ["O", 0.6347, 0.6262, 0.7833], ["Al", 0.3423, 0.7822, 0.478], ["O", 0.3234, 0.4761, 0.5623], ["Al", 0.6048, 0.8296, 0.6457], ["Al", 0.0648, 0.5504, 0.4886], ["O", 0.8951, 0.2333, 0.5555], ["Al", 0.915, 0.1068, 0.5275], ["O", 0.1615, 0.7676, 0.8316], ["O", 0.7823, 0.662, 0.5551], ["Al", 0.7219, 0.2842, 0.7521], ["Al", 0.864, 0.3753, 0.6541], ["O", 0.4126, 0.3886, 0.8264], ["O", 0.0869, 0.9598, 0.8619], ["O", 0.3256, 0.9147, 0.2495], ["O", 0.8505, 0.7927, 0.4747], ["N", 0.2792, 0.1712, 0.2715], ["O", 0.6171, 0.0802, 0.8634], ["O", 0.3558, 0.6468, 0.4496], ["Al", 0.8665, 0.5955, 0.694], ["O", 0.7748, 0.9272, 0.6535], ["O", 0.6879, 0.524, 0.8677], ["Al", 0.8007, 0.791, 0.4112], ["Al", 0.9267, 0.9016, 0.7427], ["O", 0.7797, 0.3614, 0.4181], ["Al", 0.1608, 0.2152, 0.4372], ["O", 0.1969, 0.6996, 0.5185], ["O", 0.6034, 0.0555, 0.3918], ["O", 0.8406, 0.7437, 0.7102], ["O", 0.5477, 0.6835, 0.6887], ["O", 0.429, 0.1041, 0.4383], ["Al", 0.6292, 0.1176, 0.6538], ["Al", 0.0667, 0.0095, 0.3453], ["O", 0.3613, 0.0452, 0.344], ["Al", 0.0086, 0.7491, 0.3297], ["N", 0.2119, 0.7905, 0.6288], ["O", 0.512, 0.2475, 0.8947], ["O", 0.6517, 0.2101, 0.5053], ["O", 0.5758, 0.1833, 0.7099], ["O", 0.6282, 0.0504, 0.5865], ["O", 0.9555, 0.9935, 0.5632], ["N", 0.8976, 0.1067, 0.8524], ["Al", 0.477, 0.064, 0.4968], ["O", 0.0915, 0.9195, 0.758], ["Al", 0.2682, 0.3215, 0.7745], ["Al", 0.6759, 0.9799, 0.4398], ["O", 0.3916, 0.8174, 0.3489], ["O", 0.1857, 0.1045, 0.3974], ["Al", 0.9694, 0.2188, 0.3615], ["Al", 0.0466, 0.7444, 0.7798], ["O", 0.297, 0.6793, 0.6938], ["Al", 0.3398, 0.5552, 0.3226], ["O", 0.4271, 0.2689, 0.6492], ["Al", 0.3531, 0.3652, 0.6113], ["Al", 0.1612, 0.237, 0.2743], ["O", 0.1394, 0.1796, 0.8087], ["Al", 0.3725, 0.5795, 0.7001], ["O", 0.2901, 0.4267, 0.6636], ["O", 0.2962, 0.3911, 0.3024], ["O", 0.88, 0.5836, 0.3397], ["O", 0.1259, 0.4385, 0.4885], ["N", 0.7005, 0.3053, 0.6151], ["O", 0.0326, 0.7842, 0.5521], ["O", 0.3426, 0.9437, 0.9115], ["O", 0.3233, 0.9792, 0.6982], ["Al", 0.2261, 0.4684, 0.43], ["Al", 0.663, 0.6402, 0.7158], ["O", 0.5596, 0.6347, 0.4927], ["Al", 0.4627, 0.0863, 0.8778], ["Al", 0.8707, 0.0836, 0.678], ["O", 0.2225, 0.5442, 0.3689], ["Al", 0.2201, 0.6965, 0.3806], ["O", 0.4612, 0.3229, 0.3662], ["O", 0.8347, 0.4287, 0.7151], ["O", 0.4682, 0.5765, 0.3721], ["O", 0.0976, 0.9134, 0.3], ["Al", 0.2067, 0.8316, 0.5618], ["O", 0.0669, 0.1792, 0.4929], ["Al", 0.8051, 0.1987, 0.8509], ["O", 0.9189, 0.5637, 0.6293], ["Al", 0.1143, 0.3423, 0.6787], ["O", 0.0299, 0.184, 0.6477], ["Al", 0.5446, 0.3636, 0.8482], ["Al", 0.9269, 0.9647, 0.8596], ["O", 0.0516, 0.5767, 0.4204], ["O", 0.3149, 0.2002, 0.7473], ["O", 0.6775, 0.5142, 0.6816], ["Al", 0.9781, 0.1795, 0.7882], ["Al", 0.9112, 0.8338, 0.5386], ["O", 0.1086, 0.3175, 0.7454], ["O", 0.092, 0.9746, 0.6512], ["Al", 0.3636, 0.1575, 0.3907], ["O", 0.0493, 0.4466, 0.6574], ["Al", 0.2132, 0.9186, 0.8716], ["Al", 0.0849, 0.0886, 0.6106], ["O", 0.8382, 0.1201, 0.4076], ["O", 0.2147, 0.2305, 0.5771], ["Al", 0.6042, 0.9156, 0.5432], ["O", 0.6598, 0.3494, 0.8009], ["O", 0.8062, 0.7998, 0.89], ["O", 0.3595, 0.5064, 0.7601], ["Al", 0.4203, 0.9613, 0.3869], ["O", 0.1461, 0.7203, 0.3246], ["Al", 0.7708, 0.6876, 0.8332], ["O", 0.2776, 0.8327, 0.4259], ["O", 0.7577, 0.9901, 0.5021], ["O", 0.8596, 0.8536, 0.8039], ["N", 0.5152, 0.9225, 0.4836], ["Al", 0.146, 0.8746, 0.68], ["Al", 0.8006, 0.466, 0.8429], ["Al", 0.9176, 0.4787, 0.3755], ["Al", 0.7519, 0.2093, 0.3889], ["O", 0.3389, 0.9797, 0.5376], ["Al", 0.317, 0.7853, 0.2855], ["H", 0.6661, 0.4754, 0.2843], ["H", 0.988, 0.2326, 0.2216], ["H", 0.3281, 0.6069, 0.2334], ["H", 0.5921, 0.5615, 0.2704], ["H", 0.6039, 0.9896, 0.8625], ["H", 0.2244, 0.7347, 0.8314], ["H", 0.4577, 0.6634, 0.8902], ["H", 0.7976, 0.7702, 0.9254]]}, "definitions": "The barrier for holes is the channel's valence edge less the insulator's, and that for electrons is the insulator's conduction edge less the channel's. By our own rule, the glass's valence edge passes over one filled level for every 20 anions, which in oxides usually puts it 0.2 to 0.7 eV under the highest, and with nitrogen can put it further. Its conduction edge passes over up to as many empty levels that are spread over fewer than ten atoms.", "run_times": ["r²SCAN and HSE06 on the channel in our DFT code, 2 runs (3 to 12 atoms): 24 to 45 s each on 16 vCPUs (AMD EPYC, Intel Xeon).", "melt, quench and vibrations of the glass with PET-MAD, 6 runs (124 atoms): 1,336 to 3,092 s each on 4 vCPUs (AMD EPYC, Intel Xeon).", "r²SCAN relaxation of the glass in our DFT code, 6 runs (124 atoms): 96 to 401 s each on 16 vCPUs (AMD EPYC, Intel Xeon).", "levels of the glass in our DFT code, once with HSE06 and twice with dielectric-dependent PBE0, 6 runs (124 atoms): 102 to 258 s each on 16 vCPUs (AMD EPYC, Intel Xeon).", "melt and quench of the film with PET-MAD, 16 runs (160 atoms): 1,714 to 3,637 s each on 4 vCPUs (AMD EPYC).", "relaxation of the sheet on the film with PET-MAD and D3, 16 runs (196 atoms): 325 to 859 s each on 4 vCPUs (AMD EPYC, Intel Xeon).", "r²SCAN+rVV10 relaxation of the stack in our DFT code, 16 runs (196 atoms): 58 to 157 s each on 16 vCPUs (AMD EPYC, Intel Xeon)."]}